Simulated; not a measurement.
{"formula": "Ni6Ge2B", "space_group": "P-62m", "property": "orbital make-up of the electronic states", "method": {"name": "r²SCAN, with Löwdin's projections of the states", "program": "our DFT code", "known_error": "In our tests on 61 crystals, our DFT code and VASP agreed within 0.05 eV on a centre and 1 point on a share nine times in ten, but another choice of orbitals often changes a share by 10 to 60% of itself, and typically moves a centre by 0.1 eV, or by 0.3 for an early metal's d and 0.7 for a metal's p."}, "notes": ["Our DFT code projects the states on free atoms' orbitals, made orthogonal by Löwdin's method, and our own script averages over energy, so counts and shares are approximate.", "A shell's centre is the mean energy of the middle 80% of its filled states, over all its element's atoms, and its marks are the means around their 10% and 90% points. Its count includes its share of the bonds, so a formally empty shell has one too.", "Energies are from the Fermi level, and states are counted down to −12 eV, or −17 for Ge 4s, Ge 4p and B 2p. A shell may have gaps between its marks, so its centre is a mean and needn't be a level. Weight in a distant band can pull a mark far out, and the centre too.", "Densities of states are of both spins, and are converged to about 5%, except beside narrow peaks and in dips. Those at the Fermi level are averaged over about 0.1 eV, so beside a steep edge they take in its tail.", "The rest of the states lies in shells that aren't named, such as most elements' outer s, or in no orbital, as between the atoms. Most metals' empty p shells aren't projected on, so their neighbours' counts and shares take in part of that weight."], "structure": {"cell": {"a": 6.13, "c": 2.942}, "sites": [["Ni", "3f", 0.2374, 0, 0], ["Ni", "3g", 0.6188, 0, 0.5], ["Ge", "2c", "1/3", "2/3", 0], ["B", "1b", 0, 0, 0.5]], "relaxed_in": "r²SCAN", "starting_structure": "a calculated one from the Materials Project"}, "values": {"filled_shells": {"Ni 3d": {"electrons_per_atom": 8.9, "centre_eV": -2.01, "lower_mark_eV": -4.1, "upper_mark_eV": -0.7}, "Ge 4s": {"electrons_per_atom": 1.4, "centre_eV": -9.91, "lower_mark_eV": -12.1, "upper_mark_eV": -5.0}, "Ge 4p": {"electrons_per_atom": 3.1, "centre_eV": -4.65, "lower_mark_eV": -7.8, "upper_mark_eV": -1.8}, "B 2p": {"electrons_per_atom": 2.8, "centre_eV": -4.62, "lower_mark_eV": -6.8, "upper_mark_eV": -2.1}}, "states_at_the_fermi_level_per_eV_per_atom": 0.48, "mean_states_per_eV_per_atom_in_ranges_from_the_fermi_level": {"−1.5 to 0 eV": 1.8, "−0.3 to 0 eV": 0.6, "0 to 0.3 eV": 0.35, "0 to 1.5 eV": 0.25}, "shares_at_the_fermi_level_percent": {"Ni 3d": 71, "Ge 4p": 12, "B 2p": 5, "Ge 4s": 3, "the rest": 8}, "states_at_the_fermi_level_per_eV_per_atom_of_its_element": {"Ni 3d": 0.51, "Ge 4s": 0.065, "Ge 4p": 0.27, "B 2p": 0.24}}, "ground_state": {"method": "r²SCAN", "program": "our DFT code", "energy_above_hull_meV_per_atom": 0, "magnetic_order": "none"}, "notes_on_the_results": {"notes": ["Within 1.5 eV of the Fermi level the density of states, per eV and atom and averaged over about 0.1 eV, is highest (3.34) at −1.10 eV. It stays above half of that from −1.43 to −0.63 eV. Within 1.5 eV of the Fermi level it is lowest (0.15) at +0.70 eV."]}, "run_times": {"this_property": ["Our DFT code, r²SCAN single point with density of states (9 atoms, 588 k-points, 3,718-point k-mesh for the density of states): 78 s on 4 vCPUs (AMD EPYC)."]}}